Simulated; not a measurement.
{"material": "amorphous SiO₂/largely crystalline HfO₂ with an oxide layer of 75% Be and 25% Mg", "family": "dipole layers between amorphous silica and largely crystalline hafnia", "design": {"dopant": "Be", "codopant": "Mg", "share": 25}, "added_cations_1e14_per_cm2": {"Be": 5.44, "Mg": 1.81}, "method": "Learned potentials made this structure. NEP89 quenched the two films, and PET-MAD relaxed them, and then, with every mass set to 25 u, melted the middle of the stack at 5000 K, held it at 3200 K for 4.5 ps, cooled it to 1400 K in 9 ps and then to 100 K, and relaxed it. r²SCAN at 500 eV (PAW, Γ point, dipole correction) then relaxed it for up to 12 steps, towards 0.12 eV/Å. Atoms tagged 0 stayed where the potentials put them, and those tagged 2 moved as one body. The undoped stacks' and crystalline oxides' values were calculated beforehand in the DFT code, with the same PAW files. A threshold shift is the vacuum step of a blank, which is the same stack with a layer of HfO₂, less this stack's.", "check_against_measurements": "This method missed its check: for six elements, differences between mean shifts were 0.32 V off, where 0.25 was allowed and predicting no change gives 0.44. That supports a large change's direction, and not its size. The other quantities are unchecked. No measured shift was compared for Be.", "limits": "There is no silicon channel, gate metal or fixed charge, and the layer was put at the interface by hand. The potentials have no explicit long-range electrostatics. PET-MAD's energies favour large dipoles more than r²SCAN's do, so it probably exaggerates differences between layers. The slab's free faces can set its gap. The melt's height is fixed by an assumed volume for each oxide, which the added thickness mostly repeats.", "note": "This is one small glass. Its step scatters from glass to glass by 0.6 to 1.2 V, depending on the layer, so only the mean of many is a prediction. A state's shares are as the DFT code divides it among the atoms, and another division would give other shares.", "zero_of_the_shifts": "The blank only adds HfO₂ to HfO₂, which should shift nothing, yet its vacuum step lies 0.26 ± 0.05 V from that of the stack with no layer, for an unknown cause. So the zero of these shifts is unsure by about that much, and those from the blank were mostly more negative than the measured ones.", "threshold_shift_of_all_cells_V": {"mean": 0.016, "standard_error": 0.08, "cells": 127, "mean_from_the_stack_with_no_layer": 0.277}, "r2SCAN": {"vacuum_step_hafnia_less_silica_eV": -2.106, "slab_gap_eV": 3.847, "highest_filled_state_shares": {"O": 0.95, "Si": 0.03, "Hf": 0.0, "Mg": 0.0, "Be": 0.02}, "lowest_empty_state_shares": {"O": 0.4, "Si": 0.0, "Hf": 0.6, "Mg": 0.0, "Be": 0.0}, "threshold_shift_V": 0.43, "largest_force_left_eV_per_angstrom": 0.063, "dopants": {"Be": {"effective_coordination_number": 3.13, "oxygen_bond_angstrom": 1.58, "share_of_its_oxygens_on_Si": 0.67, "share_of_its_oxygens_on_Hf": 0.33}, "Mg": {"effective_coordination_number": 3.97, "oxygen_bond_angstrom": 1.977, "share_of_its_oxygens_on_Si": 0.71, "share_of_its_oxygens_on_Hf": 0.43}}, "Si_O_Si_bridges": 38, "oxygens_on_one_Si": 20, "O_O_bonds": 0}, "structure_from_the_learned_potentials": {"cell_angstrom": [10.5, 10.5, 28.0], "elements": "O O O O Si O O Si Si Si O O Si O O O O Si Si O O O O O Si Si O Si O O O O O Si Si Si O Si Si Si Si O O O O O O Si O O O O O O O O O O Si Si Si O O Si O O Si O O O Si O O O Hf O O Hf O O O Hf O O Hf O Hf Hf O O O O Hf Hf Hf O O O Hf Hf O O O O O O O Hf Hf Hf Hf O O Hf Hf O O O O Hf O O Hf Hf O Hf O Hf O O O Hf O O O O O O Hf O O O O O O O Mg O Be O O Be O Be O Be Mg Be O Be", "tags": "0100101111100111011011101001101010000000011100100110101000010000011011102121121212222122211211122112222222111111122211111211211212121212222212111111111111111111", "positions_angstrom": [[6.782, 2.084, 7.617], [9.479, 8.129, 10.849], [2.41, 1.189, 8.414], [6.141, 0.869, 5.378], [2.679, 5.558, 17.624], [6.708, 7.78, 6.646], [3.963, 7.975, 11.077], [10.431, 2.243, 11.054], [9.957, 5.041, 9.874], [4.791, 0.649, 14.075], [5.522, 6.398, 12.525], [4.824, 8.987, 5.498], [7.979, 6.825, 7.064], [6.126, 2.393, 12.186], [4.969, 5.809, 10.093], [0.581, 5.827, 10.731], [10.348, 5.186, 8.299], [2.851, 2.023, 9.791], [8.239, 7.351, 9.996], [9.706, 1.882, 8.02], [3.811, 7.738, 13.955], [7.996, 3.374, 14.046], [8.528, 5.774, 10.21], [5.014, 4.557, 7.814], [7.137, 2.114, 13.489], [10.426, 5.354, 6.684], [1.465, 5.712, 6.232], [4.553, 6.305, 13.826], [2.169, 9.244, 9.408], [2.702, 5.34, 8.51], [9.743, 3.54, 10.393], [10.083, 3.88, 6.127], [3.179, 5.36, 13.611], [9.359, 0.531, 8.854], [7.016, 2.098, 6.004], [4.957, 0.007, 6.106], [5.346, 5.989, 5.556], [6.513, 0.741, 8.474], [1.21, 9.049, 8.138], [5.143, 7.518, 6.166], [9.977, 2.309, 6.473], [6.73, 7.708, 10.518], [1.563, 3.405, 14.89], [10.009, 5.415, 15.244], [9.336, 6.486, 6.188], [7.905, 10.429, 8.493], [3.813, 1.196, 10.811], [2.366, 6.455, 7.383], [0.948, 1.643, 6.138], [5.989, 1.661, 14.662], [6.2, 0.931, 10.04], [7.331, 5.355, 7.253], [7.173, 4.671, 17.472], [8.602, 1.874, 5.664], [3.703, 3.414, 9.686], [1.222, 7.476, 7.928], [6.362, 3.542, 5.604], [3.753, 7.246, 7.029], [2.174, 0.802, 6.818], [5.29, 7.072, 11.065], [5.979, 4.816, 6.534], [10.334, 9.829, 8.413], [5.356, 10.391, 7.703], [4.13, 4.898, 9.131], [1.809, 9.721, 6.79], [10.342, 9.814, 13.2], [5.334, 1.182, 11.384], [3.577, 0.885, 5.998], [9.669, 0.907, 10.42], [1.311, 8.236, 11.624], [0.446, 9.187, 14.632], [8.545, 7.534, 8.384], [7.58, 5.595, 20.796], [2.31, 1.836, 19.09], [2.328, 6.714, 21.093], [2.424, 6.711, 18.795], [10.129, 1.37, 14.989], [9.33, 1.462, 21.094], [9.542, 9.517, 18.427], [7.578, 8.121, 20.604], [7.696, 7.06, 16.889], [4.078, 4.13, 22.193], [4.07, 2.873, 20.61], [5.828, 8.086, 22.556], [2.328, 1.465, 21.094], [4.836, 10.132, 15.364], [5.83, 6.712, 21.088], [4.077, 9.379, 22.191], [2.331, 5.28, 22.623], [5.117, 10.098, 18.313], [9.69, 3.451, 16.748], [0.575, 8.12, 20.607], [9.329, 0.49, 16.854], [2.033, 1.511, 15.494], [3.831, 2.91, 18.433], [5.831, 5.278, 22.616], [0.576, 2.871, 20.612], [2.228, 9.236, 18.07], [5.888, 0.71, 16.854], [5.829, 1.463, 21.093], [9.329, 2.835, 22.564], [2.326, 8.087, 22.562], [5.828, 0.027, 22.619], [2.329, 0.029, 22.62], [4.078, 0.348, 20.8], [7.578, 2.87, 20.608], [5.786, 2.188, 18.665], [9.18, 5.551, 17.259], [7.784, 3.031, 18.442], [0.449, 2.831, 18.477], [7.74, 8.361, 18.431], [1.833, 9.953, 15.079], [9.42, 4.309, 18.922], [0.578, 9.376, 22.191], [7.579, 9.375, 22.189], [9.329, 0.025, 22.621], [4.235, 4.936, 17.746], [2.243, 5.725, 16.052], [7.652, 1.786, 16.843], [9.889, 3.44, 14.684], [9.241, 6.98, 18.983], [7.579, 0.346, 20.802], [4.026, 8.538, 18.556], [5.825, 6.16, 16.95], [9.328, 8.084, 22.559], [0.564, 8.258, 18.469], [9.282, 1.628, 18.93], [7.58, 4.129, 22.189], [10.294, 2.218, 12.665], [9.327, 5.278, 22.618], [7.401, 9.865, 17.107], [0.579, 4.127, 22.195], [0.748, 1.289, 17.184], [5.827, 2.838, 22.561], [5.891, 7.24, 18.888], [0.579, 0.344, 20.801], [0.58, 5.593, 20.802], [2.327, 2.837, 22.566], [9.33, 6.712, 21.089], [4.07, 8.123, 20.606], [4.302, 7.602, 16.841], [4.077, 5.597, 20.801], [1.473, 2.252, 10.592], [0.271, 6.911, 17.048], [5.224, 0.076, 12.611], [8.095, 0.862, 13.26], [3.428, 8.765, 15.481], [3.375, 1.383, 14.014], [2.641, 8.598, 10.638], [3.722, 1.887, 16.732], [0.902, 7.614, 14.452], [2.432, 4.704, 14.803], [1.976, 4.18, 18.16], [0.663, 6.482, 15.585], [9.866, 9.354, 15.8], [0.358, 7.27, 10.858], [2.207, 7.141, 13.009], [9.625, 0.89, 13.455], [5.425, 5.787, 15.075], [10.422, 9.046, 11.862]]}, "structure_after_r2SCAN": {"cell_angstrom": [10.5, 10.5, 28.0], "elements": "O O O O Si O O Si Si Si O O Si O O O O Si Si O O O O O Si Si O Si O O O O O Si Si Si O Si Si Si Si O O O O O O Si O O O O O O O O O O Si Si Si O O Si O O Si O O O Si O O O Hf O O Hf O O O Hf O O Hf O Hf Hf O O O O Hf Hf Hf O O O Hf Hf O O O O O O O Hf Hf Hf Hf O O Hf Hf O O O O Hf O O Hf Hf O Hf O Hf O O O Hf O O O O O O Hf O O O O O O O Mg O Be O O Be O Be O Be Mg Be O Be", "tags": "0100101111100111011011101001101010000000011100100110101000010000011011102121121212222122211211122112222222111111122211111211211212121212222212111111111111111111", "positions_angstrom": [[6.782, 2.084, 7.617], [9.502, 8.175, 10.763], [2.41, 1.189, 8.414], [6.141, 0.869, 5.378], [2.463, 5.478, 17.344], [6.708, 7.78, 6.646], [4.061, 8.134, 10.93], [10.411, 2.238, 11.036], [9.992, 5.081, 9.885], [4.643, 0.559, 13.911], [5.412, 6.318, 12.388], [4.824, 8.987, 5.498], [7.979, 6.825, 7.064], [5.902, 2.394, 12.128], [4.975, 5.898, 9.977], [0.618, 5.92, 10.737], [10.348, 5.186, 8.299], [2.819, 2.038, 9.772], [8.249, 7.365, 9.986], [9.706, 1.882, 8.02], [3.488, 7.479, 13.632], [7.804, 3.314, 13.922], [8.565, 5.799, 10.236], [5.014, 4.557, 7.814], [6.953, 2.063, 13.367], [10.426, 5.354, 6.684], [1.465, 5.712, 6.232], [4.306, 6.09, 13.55], [2.138, 9.25, 9.415], [2.702, 5.34, 8.51], [9.778, 3.593, 10.439], [10.083, 3.88, 6.127], [2.969, 5.089, 13.316], [9.359, 0.531, 8.854], [7.016, 2.098, 6.004], [4.957, 0.007, 6.106], [5.346, 5.989, 5.556], [6.513, 0.741, 8.474], [1.21, 9.049, 8.138], [5.143, 7.518, 6.166], [9.977, 2.309, 6.473], [6.766, 7.73, 10.531], [1.387, 3.23, 14.756], [9.816, 5.293, 15.014], [9.336, 6.486, 6.188], [7.905, 10.429, 8.493], [3.743, 1.125, 10.73], [2.366, 6.455, 7.383], [0.948, 1.643, 6.138], [5.826, 1.555, 14.547], [6.187, 0.937, 10.023], [7.331, 5.355, 7.253], [6.915, 4.582, 17.177], [8.602, 1.874, 5.664], [3.692, 3.424, 9.715], [1.222, 7.476, 7.928], [6.362, 3.542, 5.604], [3.753, 7.246, 7.029], [2.174, 0.802, 6.818], [5.288, 7.131, 10.982], [5.979, 4.816, 6.534], [10.334, 9.829, 8.413], [5.356, 10.391, 7.703], [4.13, 4.898, 9.131], [1.809, 9.721, 6.79], [10.099, 9.674, 13.225], [5.245, 1.132, 11.305], [3.577, 0.885, 5.998], [9.649, 0.918, 10.409], [1.297, 8.296, 11.6], [0.329, 9.033, 14.582], [8.545, 7.534, 8.384], [7.302, 5.554, 20.484], [2.064, 1.798, 18.795], [2.05, 6.673, 20.78], [2.29, 6.644, 18.491], [9.786, 1.204, 14.862], [9.052, 1.421, 20.782], [9.121, 9.514, 18.312], [7.3, 8.08, 20.292], [7.391, 7.018, 16.59], [3.8, 4.089, 21.88], [3.792, 2.832, 20.297], [5.55, 8.045, 22.243], [2.05, 1.424, 20.782], [4.658, 9.998, 15.16], [5.552, 6.671, 20.775], [3.8, 9.338, 21.878], [2.053, 5.239, 22.31], [5.301, 9.707, 18.111], [9.437, 3.358, 16.55], [0.297, 8.079, 20.294], [9.09, 0.46, 16.711], [1.911, 1.356, 15.331], [3.606, 2.835, 18.17], [5.554, 5.237, 22.304], [0.298, 2.83, 20.299], [1.987, 9.192, 17.936], [5.732, 0.583, 16.643], [5.551, 1.422, 20.78], [9.051, 2.794, 22.252], [2.048, 8.046, 22.25], [5.55, -0.014, 22.307], [2.052, -0.012, 22.308], [3.8, 0.307, 20.488], [7.3, 2.829, 20.296], [5.527, 2.017, 18.442], [8.902, 5.529, 17.02], [7.538, 3.002, 18.188], [0.222, 2.809, 18.195], [7.331, 8.388, 18.105], [1.734, 9.824, 14.857], [9.138, 4.293, 18.673], [0.3, 9.335, 21.879], [7.301, 9.334, 21.877], [9.051, -0.016, 22.308], [4.004, 4.81, 17.448], [2.056, 5.587, 15.756], [7.405, 1.72, 16.646], [9.704, 3.314, 14.511], [8.913, 6.981, 18.647], [7.301, 0.305, 20.49], [3.776, 8.416, 18.259], [5.578, 6.041, 16.672], [9.05, 8.043, 22.246], [0.192, 8.308, 18.064], [9.046, 1.597, 18.639], [7.302, 4.088, 21.877], [10.199, 2.132, 12.636], [9.05, 5.237, 22.306], [7.291, 9.779, 16.574], [0.301, 4.086, 21.883], [0.555, 1.237, 16.953], [5.55, 2.797, 22.248], [5.586, 7.043, 18.613], [0.301, 0.303, 20.489], [0.303, 5.552, 20.49], [2.049, 2.796, 22.254], [9.053, 6.67, 20.777], [3.792, 8.082, 20.294], [4.056, 7.501, 16.532], [3.8, 5.556, 20.489], [1.455, 2.264, 10.596], [0.123, 6.691, 16.885], [5.154, -0.016, 12.486], [7.894, 0.824, 13.033], [3.307, 8.601, 15.096], [3.234, 1.294, 13.819], [2.682, 8.696, 10.665], [3.566, 1.694, 16.534], [0.692, 7.465, 14.31], [2.269, 4.499, 14.574], [1.746, 4.126, 17.903], [0.497, 6.297, 15.404], [10.026, 9.173, 15.991], [0.414, 7.4, 10.672], [1.843, 6.796, 12.782], [9.393, 0.762, 13.355], [5.119, 5.574, 14.836], [10.365, 8.996, 11.859]]}, "run_times": ["melt and quench of 2 cells with the learned potential PET-MAD, 64 runs (160 atoms): 1,995 to 9,053 s each on 4 vCPUs (AMD EPYC, Intel Xeon).", "r²SCAN relaxation, 128 runs (160 atoms): 138 to 1,126 s each on 16 vCPUs (AMD EPYC, Intel Xeon).", "HSE06 single point, 4 runs (160 atoms): 583 to 738 s each on 16 vCPUs (Intel Xeon)."]}